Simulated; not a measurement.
{"formula": "RbCeO(AsO4)", "space_group": "C2/c", "property": "electric field gradients and quadrupole couplings", "method": {"name": "r²SCAN", "program": "dft", "known_error": "In our tests on 74 crystals, 83 quadrupole couplings of various elements lay typically 10% from the measured ones, and within 25% four times in five, though small ones can be far off."}, "notes": ["The gradients are for atoms at rest. Vzz is the tensor's principal value of largest size. A coupling is the size of eQVzz/h, for the isotope's tabulated quadrupole moment Q (Stone, IAEA, INDC(NDS)-0833, 2021). A site's number counts its element's sites in the structure's order.", "Spin–orbit coupling is left out, which can move the gradients at and beside Ce. In our tests it moved some heavy elements' by next to nothing, and Bi's in Bi₂Se₃ by over half.", "The remaining notes are on the crystal's structure and ground state.", "The gap in r²SCAN is typically 20 to 30% too narrow, by our tests."], "structure": {"cell": {"a": 7.494, "b": 10.059, "c": 7.986, "beta": 114.49}, "sites": [["Rb", "4e", 0, 0.3351, 0.25], ["Ce", "4a", 0, 0, 0], ["As", "4e", 0, 0.6876, 0.25], ["O", "4e", 0, 0.0617, 0.25], ["O", "8f", 0.0847, 0.2149, 0.625], ["O", "8f", 0.1808, 0.4125, 0.8933]], "relaxed_in": "r²SCAN", "starting_structure": "a calculated one from the Alexandria database"}, "values": {"sites": {"Rb": {"Vzz_1e21_V_per_m2": -5.2, "asymmetry": 0.74, "isotope": "87Rb", "quadrupole_coupling_size_MHz": 16.8, "highest_NQR_line_MHz": 9.13}, "Ce": {"Vzz_1e21_V_per_m2": 22.7, "asymmetry": 0.73}, "As": {"Vzz_1e21_V_per_m2": -1.05, "asymmetry": 0.49, "Vzz_axis": "along b", "isotope": "75As", "quadrupole_coupling_size_MHz": 7.86, "highest_NQR_line_MHz": 4.09}, "O1": {"Vzz_1e21_V_per_m2": 2.04, "asymmetry": 0.09, "isotope": "17O", "quadrupole_coupling_size_MHz": 1.26, "highest_NQR_line_MHz": 0.378}, "O2": {"Vzz_1e21_V_per_m2": 12.7, "asymmetry": 0.06, "isotope": "17O", "quadrupole_coupling_size_MHz": 7.87, "highest_NQR_line_MHz": 2.36}, "O3": {"Vzz_1e21_V_per_m2": 12.8, "asymmetry": 0.03, "isotope": "17O", "quadrupole_coupling_size_MHz": 7.95, "highest_NQR_line_MHz": 2.38}}}, "ground_state": {"method": "r²SCAN", "program": "dft", "energy_above_hull_meV_per_atom": 16, "magnetic_order": "none"}, "notes_on_the_results": {"notes": ["By Löwdin's projections, As's p orbital along the axis of Vzz holds 0.67 electrons, and the two across it 0.67 each on average. These counts move charge from anions to cations, so they compare only between sites with like neighbours, and to about 0.03 electron. In our tests an imbalance of under 0.2 electron followed the gradient poorly."]}, "run_times": {"this_property": ["r²SCAN single point with electric field gradients (16 atoms, 160 k-points): 25 s on 16 vCPUs (Intel Xeon).", "r²SCAN single point (16 atoms, 160 k-points): 28 s on 16 vCPUs (Intel Xeon).", "Together these used 14 vCPU-minutes."]}}